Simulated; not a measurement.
{"formula": "TmMoO4F", "space_group": "C2/m", "property": "point defect", "of": {"defect": "O vacancy", "site": ["O", "8j", 0.2094, 0.3082, 0.158]}, "method": {"name": "DD-RSH-CAM supercell at one k-point, with the atoms held where r²SCAN left them after a search in PBEsol, and corrected for its size", "program": "VASP 6.6.1, with our DFT code for the band gap and the permittivities, and pydefect 0.10.1 for the correction", "known_error": "Seven anion vacancies' levels were 0.2 eV from measured ones on average."}, "notes": ["The remaining notes are on the crystal's structure and ground state.", "Tm is calculated as trivalent, with its 4f electrons held in the core, so their moment and levels are left out. Its PAW file is pslibrary's, regenerated with an added f projector that was set by agreement with VASP.", "Tm's empty 4f level may really lie below the conduction band, and narrow the gap.", "The gap in r²SCAN is usually too narrow, unless a real 4f level lies inside it."], "caution": "Some of these results are doubtful; see the notes after them.", "values": {"host_band_gap_eV": 7.32, "stable_charges": null, "transition_levels": [{"charges": "+2/+1", "above_valence_band_eV": 4.35, "below_conduction_band_eV": 2.97}, {"charges": "+1/-1", "above_valence_band_eV": null, "below_conduction_band_eV": null}]}, "structure": {"cell": {"a": 9.344, "b": 7.185, "c": 6.868, "beta": 108.5}, "sites": [["Tm", "4i", 0.2017, 0, 0.1052], ["Mo", "4i", 0.3475, 0, 0.7195], ["O", "4i", 0.2605, 0, 0.4548], ["O", "4i", 0.4563, 0, 0.2215], ["O", "8j", 0.2094, 0.3082, 0.158], ["F", "4i", 0.0128, 0, 0.8287]], "relaxed_in": "r²SCAN", "starting_structure": "a calculated one from the Open Quantum Materials Database"}, "ground_state": {"method": "r²SCAN", "program": "our DFT code", "energy_above_hull_meV_per_atom": 28, "magnetic_order_without_4f_moments": "none"}, "notes_on_the_results": {"notes": ["Charges from +2 to −2 were calculated, in a supercell of 56 atoms whose images lie 9.7 Å apart. There, at one mean-value k-point, away from Γ, VASP relaxed eleven defect structures with PBEsol, and then, with r²SCAN, the best at each charge that the defect held. A relaxation stops, often at its first step in the second functional, once it is predicted to gain under 4 meV more in the first or 8 meV in the second, and that gain is counted. One that runs out of steps may have up to 50 meV left. The size correction (after Kumagai and Oba) uses a static permittivity of 7.5 to 9.8 by axis. Of three sites it is on the one that is lowest at a charge of +2, by 1.24 and 2.22 eV in PBEsol. Its other charges were started only there, and on another site its levels may differ.", "VASP then ran DD-RSH-CAM on four of the defect's structures and on the perfect cell, with the atoms held. Those are the states that were stable in r²SCAN or might become so, and the hybrid hasn't tested any other charge. The valence-band top is the perfect cell's highest level, moved by r²SCAN's step from its k-point to the true top, and the gap of 7.3 eV is DD-RSH-CAM's by our DFT code. The 4f electrons of Tm are held in the core, so any band edge, level or trapping that they would bring is left out. DD-RSH-CAM's share of exact exchange falls from 100% at short range to 32% at long range, which is the inverse of the crystal's electronic permittivity, and is half way between at 0.4 Å. Where a band edge is made of d levels whose shell isn't full, DD-RSH-CAM's gap can be far too wide: by 1 to 3 eV in the monoxides from MnO to NiO (Liu et al., 2020, J. Phys.: Condens. Matter 32, 015502). In our tests it is 0.7 eV too wide in TiO₂, whose shell is empty, and in LiCoO₂, whose cobalt has no moment, it is 6.5 eV where HSE06 gives 4.2.", "At a charge of 0 it was run only without spin, between two states that have spin. So a lower state there may have been missed, and the level that skips it isn't settled.", "As the Fermi level rises through the gap, the defect's charge seems to go from +2 to +1, then −1. (+2/+1) lies 4.35 eV above the valence-band top and 2.97 eV below the conduction-band bottom. (+1/−1) isn't settled, and came out 6.55 eV above the valence-band top and 0.77 eV below the conduction-band bottom. It takes more than one electron at once, but there the charge 0 lies 0.05 eV higher, so near that a negative U isn't shown.", "Counting from the valence-band top, the study from r²SCAN's energies, in HSE06's gap of 5.2 eV, has (+2/+1) at 3.37 eV; (+1/0) at 4.73 eV; (0/−1) at 5.04 eV. That puts (+2/+1) 1.85 eV, (+1/0) 0.49 eV and (0/−1) 0.18 eV below HSE06's conduction-band bottom.", "At a charge of +2, one F atom nearby moves 3.1 Å, into the empty site, and then has 1 Mo at 1.91 Å and 1 Tm at 2.29 Å. At a charge of +1, with one unpaired electron and 83% of the atoms' spin on one Mo, one F atom nearby moves 3.3 Å, into the empty site, and then has 1 Mo at 2.02 Å and 2 Tm at 2.31 to 2.48 Å. At a charge of −1, with one unpaired electron and 85% of the atoms' spin on one Mo, its nearest Mo (at first 1.78 Å away) moves by under 0.05 Å on average.", "At a charge of −1, DD-RSH-CAM leaves a force of 1.6 eV/Å, net of any in the perfect cell, on an atom, so that state might gain up to some tenths of an eV by relaxing.", "At a charge of +1 it has in effect become F on O's site beside a vacancy of F. No barrier to that change was calculated, so a plain vacancy may persist, with other levels. Only the nearest neighbours are listed, so longer bonds may be left out.", "The study in r²SCAN has these doubts, which the hybrid hasn't tested. With the Fermi level at the conduction-band bottom, F on O's site and a distant vacancy of F together cost 1.3 eV less, so there this vacancy may turn into such a pair.", "The remaining notes are on the crystal's structure and ground state.", "The crystal lies 28 meV per atom above another structure of this formula, one from the Materials Project in space group P2_1/c."]}, "run_times": {"this_property": ["Our DFT code, r²SCAN DFPT permittivity and Born charges with their ground state (14 atoms, 48 k-points): 2.0 min on 16 vCPUs (Intel Xeon).", "Our DFT code, RPA@r²SCAN dielectric matrix at one q-point with its ground state (14 atoms, 4 k-points, 912 empty bands, 150 eV screening cutoff): 37 s on 16 vCPUs (Intel Xeon).", "Our DFT code, DD-RSH-CAM single point (14 atoms, 30 k-points): 71 s on 16 vCPUs (Intel Xeon).", "Our DFT code, DD-RSH-CAM's screened stand-in single point with band energies (14 atoms, 30 k-points, bands at 3 k-points): 79 s on 16 vCPUs (Intel Xeon).", "Our DFT code, r²SCAN single point (14 atoms, 48 k-points): 11 s on 4 vCPUs (Intel Xeon).", "Our DFT code, HSE06 single point with band energies (14 atoms, 30 k-points, bands at 3 k-points): 58 s on 16 vCPUs (Intel Xeon).", "Our DFT code, r²SCAN single point with band energies (14 atoms, 105 k-points, bands at 4 k-points): 32 s on 4 vCPUs (Intel Xeon).", "Our DFT code, r²SCAN DFPT Γ-point phonons, permittivity and Born charges with their ground state (14 atoms, 48 k-points): 4.7 min on 16 vCPUs (AMD EPYC).", "pydefect, finite-size charge corrections, 15 runs: 2 to 3 s each on 4 vCPUs, summing to 33 s.", "Its runs, timed or not, include those on the perfect crystal, and the semilocal search for the defect's structures."]}}